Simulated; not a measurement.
{"formula": "Ti3AlC2", "space_group": "P6_3/mmc", "property": "Seebeck coefficient against doping and temperature", "of": {"carriers": "holes"}, "method": {"name": "Boltzmann equation at a constant relaxation time, on r²SCAN's bands with spin–orbit coupling", "program": "The DFT code and BoltzTraP2 26.3.1", "known_error": "In our tests on six undoped semimetals at 300 K, it had the wrong sign in four, and missed the measured coefficients by 9 to 177 μV/K. In later tests with the DFT code on ScAs and WSi₂, whose bands overlap by over 1 eV, it had the right signs, and missed their small coefficients by up to 7 μV/K. Our only test on a doped crystal whose bands overlap by over 0.1 eV in r²SCAN was Cu₃SbSe₄, which is really a semiconductor, and there it missed measured coefficients by up to 340 μV/K. Our checks add no k-points between the lines that a note describes, so a value can occasionally be off by several times what they show, above all where many bands cross near an edge, as in a supercell."}, "notes": ["Each mass is that of one parabolic band with as many holes and the same conductivity or Seebeck coefficient. Those are of the holes alone, and count the undoped crystal's own among them.", "The values without an axis are for grains of all orientations side by side.", "While one sign of carrier conducts, the coefficient depends on how the relaxation time changes with energy, and not on its length. The second set of values has scattering in proportion to the density of states, which in doped crystals missed measurements by more, nearly always falling short, and sometimes had the wrong sign. Among undoped semimetals it had the measured sign in CoSi, NbP, NbAs, TaAs and ScAs, but on r²SCAN's bands not in Fe₂VAl.", "Doping only moves the Fermi level in the static crystal's bands, which is crude at 10²¹ per cm³. Phonon drag and polarons are left out, and whether the crystal can be so doped or so heated isn't calculated."], "caution": "Some of these results are doubtful; see the notes after them.", "structure": {"cell": {"a": 3.069, "c": 18.631}, "sites": [["Ti", "2a", 0, 0, 0], ["Ti", "4f", "1/3", "2/3", 0.1271], ["Al", "2b", 0, 0, 0.25], ["C", "4f", "1/3", "2/3", 0.5694]], "relaxed_in": "r²SCAN", "starting_structure": "a calculated one from the Materials Project"}, "values": {"net_doping_per_cm3": [1e+18, 1e+19, 1e+20, 1e+21], "seebeck_coefficient_microvolt_per_K": {"300 K": [12, 12, 12, 13], "600 K": [18, 19, 19, 21], "900 K": [22, 22, 22, 24]}, "seebeck_coefficient_with_scattering_by_density_of_states_microvolt_per_K": {"300 K": [9, 9, 10, 16], "600 K": [12, 12, 13, 17], "900 K": [15, 15, 15, 17]}, "seebeck_coefficient_by_axis_microvolt_per_K": {"a": {"300 K": [14, 14, 14, 14], "600 K": [22, 22, 22, 22], "900 K": [26, 26, 26, 27]}, "c": {"300 K": [-8, -8, -7, 4], "600 K": [-12, -12, -11, 2], "900 K": [-17, -17, -16, -5]}}, "conductivity_over_relaxation_time_1e18_per_ohm_m_s": {"300 K": [220, 220, 220, 240], "600 K": [220, 220, 230, 240], "900 K": [230, 230, 230, 240]}, "conductivity_over_relaxation_time_by_axis_1e18_per_ohm_m_s": {"a": {"300 K": [300, 300, 300, 330], "600 K": [310, 310, 310, 330], "900 K": [310, 310, 310, 330]}, "c": {"300 K": [57, 57, 57, 56], "600 K": [62, 62, 62, 62], "900 K": [68, 68, 68, 67]}}, "undoped_seebeck_coefficient_microvolt_per_K": {"300 K": 12, "600 K": 18, "900 K": 22}, "undoped_seebeck_coefficient_with_scattering_by_density_of_states_microvolt_per_K": {"300 K": 9, "600 K": 12, "900 K": 15}, "undoped_seebeck_coefficient_by_axis_microvolt_per_K": {"a": {"300 K": 14, "600 K": 22, "900 K": 26}, "c": {"300 K": -8, "600 K": -12, "900 K": -17}}, "undoped_conductivity_over_relaxation_time_1e18_per_ohm_m_s": {"300 K": 220, "600 K": 220, "900 K": 230}, "undoped_conductivity_over_relaxation_time_by_axis_1e18_per_ohm_m_s": {"a": {"300 K": 300, "600 K": 310, "900 K": 310}, "c": {"300 K": 57, "600 K": 62, "900 K": 68}}, "undoped_carriers_of_each_sign_per_cm3": {"300 K": 7.9e+21, "600 K": 7.9e+21, "900 K": 8e+21}, "fermi_level_below_the_valence_band_top_eV": {"300 K": [0.83, 0.83, 0.83, 0.87], "600 K": [0.83, 0.83, 0.83, 0.87], "900 K": [0.82, 0.82, 0.83, 0.87]}, "conductivity_mass_in_electron_masses": {"300 K": [1.8, 1.8, 1.8, 1.8], "600 K": [1.8, 1.8, 1.8, 1.8], "900 K": [1.8, 1.8, 1.8, 1.8]}, "seebeck_mass_in_electron_masses": {"300 K": [2.5, 2.5, 2.5, 2.2], "600 K": [2.0, 2.0, 2.0, 1.9], "900 K": [1.8, 1.8, 1.8, 1.7]}, "highest_power_factor_over_relaxation_time_1e10_W_per_m_K2_s": {"300 K": 4.1, "600 K": 10, "900 K": 14}, "doping_at_that_power_factor_per_cm3": {"300 K": 1e+21, "600 K": 1e+21, "900 K": 1e+21}, "seebeck_coefficient_at_that_power_factor_microvolt_per_K": {"300 K": 13, "600 K": 21, "900 K": 24}, "overlap_of_these_bands_eV": 1.9}, "ground_state": {"method": "r²SCAN", "program": "dft", "energy_above_hull_meV_per_atom": 0, "magnetic_order": "none"}, "notes_on_the_results": {"notes": ["The undoped crystal's own electrons and holes change the coefficient by 10 μV/K or more up to 10²¹ per cm³ at 300 K, up to 10²¹ at 600 K and up to 10²¹ at 900 K, and the second set's often at heavier doping and lower temperature too. Those values hang on the overlap, and on giving electrons and holes the same relaxation time. r²SCAN can close a real gap. HSE06 gives these bands no gap.", "The bands have an overlap of 1.90 eV, against an overlap of 1.90 eV without spin–orbit coupling. A narrow gap or an overlap can change much with the method, and these results with it.", "The sums count the calculated bands' states within 1.2 eV of the band edges, with BoltzTraP2's limit on the Fermi function's argument (fd._FD_XMAX) set to 60. For the second set, our script finds the mean squared velocity at each energy in bins of 0.005 meV, on up to eight randomly shifted k-meshes.", "BoltzTraP2 interpolated the bands from 1,863 k-points that symmetry leaves distinct, and misses further points in and around the overlap by about 2 meV. The crystal's lattice planes lie up to 18.6 Å apart, so each k-point near a band edge was put on a line of 16 across the zone, at right angles to those planes. As a check, the sums were repeated with lines of half as many, and with a Fourier series that is smoother from one line to the next, and on a coarser mesh of the interpolated bands, each time with other random shifts. That changes the given tables of Seebeck coefficients and conductivities by 4% or less, with a coefficient's size taken as at least 86 μV/K and at most 500.", "If the real crystal has a gap, even HSE06 may leave it too narrow or closed, since the structure was relaxed without one, which can move the bonds that set it.", "The undoped values hang on the overlap, and the coefficient above all on the assumption that electrons and holes have the same relaxation time.", "The highest power factor is sought among the dopings of 10¹⁷ to 10²¹ per cm³ that give the coefficient the carriers' own sign, and leave the Fermi level within 0.5 eV of the overlap. At 300, 600 and 900 K it is still rising at one of those limits. At 300, 600 and 900 K its coefficient is under 100 μV/K in size, so the carriers' own conduction of heat would leave a poor thermoelectric."]}, "run_times": {"this_property": ["r²SCAN+SOC single point with band energies, 9 runs (12 atoms, 588 k-points): from 15 s (bands at 38 k-points) to 61 s (bands at 236 k-points) on 16 vCPUs, summing to 5.1 min.", "BoltzTraP2, band interpolation and Boltzmann transport, 4 runs (12 atoms, 20 bands): from 86 s (1,447 irreducible k-points) to 2.2 min (1,863 irreducible k-points) on 4 vCPUs (AMD EPYC), summing to 7.3 min.", "Together these used 1.8 vCPU-hours."]}}